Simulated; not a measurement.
{"formula": "Y3IrPd2Al3", "space_group": "P-62m", "property": "Bader charges", "method": {"name": "r²SCAN, with Bader's analysis of the density", "program": "our DFT code", "known_error": "In our tests on over 100 crystals, our DFT code's and VASP's mean charges of an element differed by 0.01 e in the median, and by about 0.3 e at most, in perchlorates, where our DFT code's match a calculation with all the electrons."}, "notes": ["A Bader charge is not an oxidation state: in a salt it's usually smaller, and in an alloy it also counts how the atoms share the space.", "Our own script averages the atoms' charges, and gives any maximum of the density on a bond between two like atoms of a non-metal or metalloid to those atoms.", "Electrons between the atoms, as in an electride, count as an atom's unless the density has a maximum there.", "The values leave out spin–orbit coupling."], "structure": {"cell": {"a": 7.024, "c": 4.146}, "sites": [["Y", "3f", 0.412, 0, 0], ["Ir", "1a", 0, 0, 0], ["Pd", "2d", "1/3", "2/3", 0.5], ["Al", "3g", 0.7707, 0, 0.5]], "relaxed_in": "r²SCAN", "starting_structure": "a calculated one from the Open Quantum Materials Database"}, "values": {"mean_charges_e": {"Y": 1.66, "Ir": -4.19, "Pd": -2.09, "Al": 1.14}, "mean_basin_volumes_Å3": {"Y": 15.5, "Ir": 37.1, "Pd": 29.1, "Al": 11.8}}, "ground_state": {"method": "r²SCAN", "program": "our DFT code", "energy_above_hull_meV_per_atom": 8, "magnetic_order": "none"}, "run_times": {"this_property": ["Our DFT code, r²SCAN single point with Bader charges (9 atoms, 588 k-points): 32 s on 4 vCPUs (AMD EPYC)."]}}